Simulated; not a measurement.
{"formula": "As2Se3", "space_group": "P2_1/c", "property": "a dopant's or impurity's charge states, levels and formation energy", "of": {"defect": "In on As's site", "site": ["As", "4e", 0.3747, 0.1973, 0.7645]}, "series": ["Guests on As's site in As2Se3 (P2_1/c)", "In on As's site in different crystals"], "results": {"r²SCAN+rVV10": {"method": {"name": "r²SCAN+rVV10 supercell at one k-point, searched from several starting structures in PBEsol, corrected for its size, and set against HSE06's band edges, with the energies of the states that are stable or nearly so from a larger supercell of 120 atoms at four k-points", "program": "VASP 6.6.1 for the supercells and the alignment of the band edges, and our DFT code for the host's permittivities, gap in HSE06 and competing phases, with our own scripts for the search, the relaxations and the size correction", "known_error": "As it's run here, against 16 measured levels of s and p elements on a site (12 in Si or Ge), this method was 0.09 eV off on average, or 7% of the gap (34% at worst), where guessing mid-gap is 31% off. That passed our mark. It gave no value for 2 more. The tests of the method as it's run here weren't blind: the calculation, and our rules for which values count, were refined after results on those cases had been seen, though nothing was fitted to them. Formation energies were checked only for 8 interstitial 3d metals in Si, and were 0.43 eV (16%) from measured ones on average, and mostly too low.", "formation_energies": "They are VASP's, all lowered by 0.01 eV, which is our DFT code's difference from it on single points at a charge of 0, each with its own elements. That is because VASP's PAW files here are lighter."}, "values": {"host_band_gap_in_HSE06_eV": 2.0, "stable_charges": [0, -1, -2], "further_charges_may_be_stable": true, "transition_levels": [{"charges": "0/-1", "above_valence_band_eV": 1.73, "below_conduction_band_eV": 0.26}, {"charges": "-1/-2", "above_valence_band_eV": 1.8, "below_conduction_band_eV": 0.2}], "formation_energy_with_fermi_level_at_valence_band_top_eV": {"0": 0.83, "-1": 2.56, "-2": 4.36}, "formation_energy_with_fermi_level_in_mid_gap_eV": 0.83, "growth_for_these_energies": {"favours_the_defect": "most", "chemical_potentials_from_elements_at_0_K_eV": {"In": -1.39, "As": 0.0}, "in_equilibrium_with": ["solid InAsSe₃ (structure from our own calculations)"]}, "unpaired_electrons": {"0": 0, "-1": 1, "-2": 0}, "capture_of_a_carrier": {"check_of_the_relaxation_energy": {"method": "r²SCAN+rVV10 in VASP, on its own structures, corrected for each cell's size", "in_the_first_supercell_at_one_k_point_eV": 0.47, "in_120_atoms_with_four_k_points_eV": 0.46}, "charge_before": -1, "captures": "hole", "zero_phonon_line_eV": 1.73, "relaxation_energy_eV": 0.47, "mean_phonon_energy_meV": 13, "huang_rhys_factor": 36.2, "classical_barrier_to_nonradiative_capture_eV": 0.86, "emission_peak_if_radiative_eV": 1.27, "emission_width_at_300_K_eV": 0.37}}, "bader_charges": {"method": "Bader's partition of r²SCAN+rVV10's density in our DFT code, on VASP's structures and spins, in units of e. They are usually much smaller than formal charges.", "by_the_cell's_charge": {"0": {"guest": 1.11, "atom_that_it_replaces": 0.55, "nearest_neighbours": [{"element": "Se", "count": 4, "mean_charge": -0.49, "in_the_perfect_crystal": -0.35}]}, "−1": {"guest": 0.87, "atom_that_it_replaces": 0.55, "nearest_neighbours": [{"element": "Se", "count": 4, "mean_charge": -0.51, "in_the_perfect_crystal": -0.35}]}, "−2": {"guest": 0.66, "atom_that_it_replaces": 0.55, "nearest_neighbours": [{"element": "As", "count": 1, "mean_charge": 0.46, "in_the_perfect_crystal": 0.53}, {"element": "Se", "count": 4, "mean_charge": -0.53, "in_the_perfect_crystal": -0.35}]}}}, "second_code": {"method": "Our DFT code repeated the stable states in r²SCAN+rVV10 as single points on VASP's structures and spins, with its own PAW files and its own energies of the elements. It then searched each for a lower electronic state, with the spin free and the atoms held. The structures, the band edges, any change in a larger supercell and any hydrogen-like estimate are taken from the first calculation, so those aren't checked.", "levels_above_valence_band": {"(0/−1)": {"VASP_eV": 1.73, "dft_eV": 1.75, "difference_as_percent_of_the_gap": 0.8}, "(−1/−2)": {"VASP_eV": 1.8, "dft_eV": 1.82, "difference_as_percent_of_the_gap": 1.1}}, "formation_energy_from_the_elements_in_mid_gap": {"VASP_eV": -0.55, "dft_eV": -0.56, "difference_as_percent": -2.0}, "search_by_charge": {"0": "It found no state more than 0.05 eV lower.", "−1": "It found no state more than 0.05 eV lower.", "−2": "It found no state more than 0.05 eV lower."}}, "g0w0": {"method": "Our DFT code ran G₀W₀ from r²SCAN, without spin–orbit coupling, on the host's own cell, with a k-mesh of 4×2×2, and on the defect's closed shells, with the supercell's 60 sites and one k-point. A closed shell's quasiparticle gives the level with the atoms held, and our own code corrects that for the cell's size, taking its charge as a point. VASP's energy of the relaxation that follows is added where an electron leaves, and subtracted where one arrives. A level that takes several electrons at once is the mean of its steps. These levels weren't converged in the cell's size or checked against measurements, and a d or f level can depend strongly on the functional from which G₀W₀ starts.", "host's_gap_eV": 2.13, "levels": {"(−1/−2)": {"r²SCAN+rVV10's_level_as_percent_of_HSE06's_gap": 90, "G₀W₀'s_level_above_its_valence_band_eV": 1.94, "as_percent_of_its_gap": 91, "steps": [{"from_charge": -2, "to_charge": -1, "G₀W₀'s_level_with_the_atoms_held_eV": 1.7, "r²SCAN+rVV10's_relaxation_energy_eV": 0.32, "change_in_a_larger_supercell_eV": -0.07}]}}}}, "HSE06": {"method": {"name": "HSE06 supercell at one k-point, with the atoms relaxed from where r²SCAN+rVV10 left them after a search in PBEsol, and corrected for its size, with r²SCAN+rVV10's changes of energy in a larger supercell of 120 atoms at four k-points", "program": "Our DFT code, after the semilocal runs in VASP 6.6.1, with our own scripts for the search, the relaxations and the size correction", "known_error": "As it's run here, against 18 measured levels of s and p elements on a site (13 in Si or Ge), this method was 0.08 eV off on average, or 9% of the gap (36% at worst), and mostly too high, where guessing mid-gap is 32% off. That passed our mark. The tests of the method as it's run here weren't blind: the calculation, and our rules for which values count, were refined after results on those cases had been seen, though nothing was fitted to them."}, "values": {"host_band_gap_eV": 2.04, "stable_charges": [0, -1, -2], "further_charges_may_be_stable": true, "transition_levels": [{"charges": "0/-1", "above_valence_band_eV": 1.91, "below_conduction_band_eV": 0.13}, {"charges": "-1/-2", "above_valence_band_eV": 1.93, "below_conduction_band_eV": 0.11}]}}, "DD-RSH-CAM": {"method": {"name": "DD-RSH-CAM supercell at one k-point, with the atoms relaxed from where r²SCAN+rVV10 left them after a search in PBEsol, and corrected for its size, with r²SCAN+rVV10's changes of energy in a larger supercell of 120 atoms at four k-points", "program": "Our DFT code, after the semilocal runs in VASP 6.6.1, with our own scripts for the search, the relaxations and the size correction", "known_error": "As it's run here, against 16 measured levels of s and p elements on a site (13 in Si or Ge), this method was 0.10 eV off on average, or 10% of the gap (42% at worst), and mostly too high, where guessing mid-gap is 31% off. That passed our mark. It gave no value for 2 more. The tests of the method as it's run here weren't blind: the calculation, and our rules for which values count, were refined after results on those cases had been seen, though nothing was fitted to them."}, "values": {"host_band_gap_eV": 2.16, "stable_charges": [0, -1, -2], "further_charges_may_be_stable": true, "transition_levels": [{"charges": "0/-1", "above_valence_band_eV": 1.97, "below_conduction_band_eV": 0.19}, {"charges": "-1/-2", "above_valence_band_eV": 1.99, "below_conduction_band_eV": 0.17}], "capture_of_a_carrier": {"check_of_the_relaxation_energy": {"method": "r²SCAN+rVV10 in VASP, on its own structures, corrected for each cell's size", "in_the_first_supercell_at_one_k_point_eV": 0.47, "in_120_atoms_with_four_k_points_eV": 0.46}, "charge_before": -1, "captures": "hole", "zero_phonon_line_eV": 1.97, "relaxation_energy_eV": 0.57, "mean_phonon_energy_meV": 13, "huang_rhys_factor": 44.5, "classical_barrier_to_nonradiative_capture_eV": 0.85, "emission_peak_if_radiative_eV": 1.39, "emission_width_at_300_K_eV": 0.41}}}}, "agreement": "The functionals r²SCAN+rVV10, HSE06 and DD-RSH-CAM agree that this defect can turn negative (an acceptor level), and that it is stable at a charge of 0, −1 and −2. A level counts here however deep it is, and needn't dope the crystal. Further charges may be stable in each. Of the levels that can be compared, (0/−1) differs most: r²SCAN+rVV10, HSE06 and DD-RSH-CAM put it 86%, 94% and 91% of the way up their gaps, and differ by 8% of the gap. These results aren't independent: the hybrids start from r²SCAN+rVV10's structures and spins, or from each other's, and try no other charge, and r²SCAN+rVV10 takes HSE06's band edges.", "formation_energy_from_the_elements_in_mid_gap": {"about": "The guest comes from its element at 0 K, and any atom that it replaces returns to its own, so no compound limits their chemical potentials. The Fermi level is in the middle of HSE06's gap, and each method has its own lowest charge there. The elements have r²SCAN's structures and magnetic orders in each method, but for weak moments and moves worth under 0.05 eV, and any change that r²SCAN found in a larger supercell is added in each. Unless it's noted otherwise, the r²SCAN and rev-vdW-DF2 values are VASP's, shifted by our DFT code's difference from it on single points in r²SCAN. The HSE06 value comes from the same code and supercells as its levels, with no dispersion forces. The rev-vdW-DF2 value comes from single points in VASP on r²SCAN's structures and spins, at each charge within 0.5 eV of the lowest in r²SCAN. HSE06's and rev-vdW-DF2's formation energies haven't been checked against measurements.", "r²SCAN+rVV10": {"program": "VASP, shifted towards our DFT code", "charge": 0, "energy_eV": -0.56}, "HSE06": {"program": "our DFT code", "charge": 0, "energy_eV": -0.51, "by_charge_with_fermi_level_at_valence_band_top_eV": {"0": -0.51, "−1": 1.4, "−2": 3.33}}, "rev-vdW-DF2": {"program": "VASP, shifted towards our DFT code", "charge": 0, "energy_eV": -0.24}, "agreement": {"on_the_sign": "they agree", "spread_eV": 0.32, "spread_as_percent_of_the_mean_size": 73}}, "explaining_quantities": {"about": "These are for the first supercell, and the charges that came out stable, except those whose energy is only an estimate. Each functional relaxes from the last one's structure, and stops once it's predicted to gain under 8 meV more (16 in r²SCAN, after its first step), so distances may be a few hundredths of an Å off its own minimum, or still the last one's. One k-point can split bonds that should be equal, by as much as 6% for a soft centre in a narrow gap, and so a splitting of that size doesn't show a real distortion. A guest's move off its site may be false too. Orbitals are Kohn–Sham ones at the supercell's one k-point, which misses the band edges, and count from that functional's own valence-band top with no correction for the cell's charge, so they aren't transition levels. The nearest atoms needn't all be bonded.", "host_band_edges_on_r²SCAN+rVV10's_structure_with_the_mean_potentials_aligned": {"r²SCAN+rVV10": {"valence_band_top_eV": 0.0, "conduction_band_bottom_eV": 1.48}, "HSE06": {"valence_band_top_eV": -0.25, "conduction_band_bottom_eV": 1.75}}, "host_static_permittivity_in_r²SCAN_principal_values": [7.4, 12.0, 14.9], "r²SCAN+rVV10": {"moments_and_shares": "within VASP's atomic spheres", "nearest_atoms_of_the_replaced_atom_Å": {"Se": [2.41, 2.42, 2.44]}, "by_charge": {"0": {"nearest_atoms_Å": {"Se": [2.56, 2.57, 2.57, 2.77]}, "guest_off_its_site_Å": 0.39, "largest_move_of_a_host_atom_Å": 0.66, "the_cell's_moment_μB": 0, "highest_filled_orbital": {"eV": -0.13, "percent_on_the_guest": 1}, "lowest_empty_orbital": {"eV": 1.57, "percent_on_the_guest": 2}}, "-1": {"nearest_atoms_Å": {"Se": [2.64, 2.68, 2.69, 3.09]}, "guest_off_its_site_Å": 0.11, "largest_move_of_a_host_atom_Å": 0.24, "the_cell's_moment_μB": 1, "moment_on_the_guest_μB": 0.24, "highest_filled_orbital": {"eV": 1.01, "percent_on_the_guest": 35}, "lowest_empty_orbital": {"eV": 1.55, "percent_on_the_guest": 20}}, "-2": {"nearest_atoms_Å": {"Se": [2.76, 2.85, 2.89, 3.21, 3.41], "As": [3.13]}, "guest_off_its_site_Å": 0.48, "largest_move_of_a_host_atom_Å": 0.32, "the_cell's_moment_μB": 0, "highest_filled_orbital": {"eV": 1.01, "percent_on_the_guest": 33}, "lowest_empty_orbital": {"eV": 1.6, "percent_on_the_guest": 0}}}}, "HSE06": {"moments_and_shares": "Hirshfeld's and Voronoi's, in our DFT code", "nearest_atoms_of_the_replaced_atom_Å": {"Se": [2.4, 2.41, 2.43]}, "by_charge": {"0": {"nearest_atoms_Å": {"Se": [2.55, 2.57, 2.58, 2.77]}, "guest_off_its_site_Å": 0.41, "largest_move_of_a_host_atom_Å": 0.65, "the_cell's_moment_μB": 0, "highest_filled_orbital": {"eV": -0.15, "percent_on_the_guest": 1}, "lowest_empty_orbital": {"eV": 2.13, "percent_on_the_guest": 2}}, "-1": {"nearest_atoms_Å": {"Se": [2.65, 2.69, 2.69, 3.11]}, "guest_off_its_site_Å": 0.1, "largest_move_of_a_host_atom_Å": 0.27, "the_cell's_moment_μB": 1, "moment_on_the_guest_μB": 0.38, "highest_filled_orbital": {"eV": 1.17, "percent_on_the_guest": 34}, "lowest_empty_orbital": {"eV": 2.09, "percent_on_the_guest": 22}}, "-2": {"nearest_atoms_Å": {"Se": [2.78, 2.86, 2.9, 3.27, 3.39], "As": [3.17]}, "guest_off_its_site_Å": 0.49, "largest_move_of_a_host_atom_Å": 0.35, "the_cell's_moment_μB": 0, "highest_filled_orbital": {"eV": 1.15, "percent_on_the_guest": 32}, "lowest_empty_orbital": {"eV": 2.18, "percent_on_the_guest": 0}}}}, "DD-RSH-CAM": {"moments_and_shares": "Hirshfeld's and Voronoi's, in our DFT code", "nearest_atoms_of_the_replaced_atom_Å": {"Se": [2.4, 2.41, 2.43]}, "by_charge": {"0": {"nearest_atoms_Å": {"Se": [2.56, 2.57, 2.58, 2.77]}, "guest_off_its_site_Å": 0.4, "largest_move_of_a_host_atom_Å": 0.64, "the_cell's_moment_μB": 0, "highest_filled_orbital": {"eV": -0.15, "percent_on_the_guest": 1}, "lowest_empty_orbital": {"eV": 2.27, "percent_on_the_guest": 3}}, "-1": {"nearest_atoms_Å": {"Se": [2.65, 2.69, 2.7, 3.11]}, "guest_off_its_site_Å": 0.11, "largest_move_of_a_host_atom_Å": 0.27, "the_cell's_moment_μB": 1, "moment_on_the_guest_μB": 0.38, "highest_filled_orbital": {"eV": 1.18, "percent_on_the_guest": 34}, "lowest_empty_orbital": {"eV": 2.2, "percent_on_the_guest": 23}}, "-2": {"nearest_atoms_Å": {"Se": [2.79, 2.86, 2.9, 3.26, 3.39], "As": [3.17]}, "guest_off_its_site_Å": 0.49, "largest_move_of_a_host_atom_Å": 0.35, "the_cell's_moment_μB": 0, "highest_filled_orbital": {"eV": 1.17, "percent_on_the_guest": 32}, "lowest_empty_orbital": {"eV": 2.31, "percent_on_the_guest": 0}}}}}, "structure": {"host": {"relaxed_in": "r²SCAN+rVV10", "relaxed_by": "our DFT code", "cell": {"a": 4.322, "b": 9.996, "c": 12.807, "beta": 109.2}, "sites": [["As", "4e", 0.108, 0.1757, 0.4892], ["As", "4e", 0.3747, 0.1973, 0.7645], ["Se", "4e", 0.1281, 0.6193, 0.5974], ["Se", "4e", 0.3178, 0.0911, 0.3468], ["Se", "4e", 0.4401, 0.702, 0.3782]], "starting_structure": "a measured one from the Crystallography Open Database"}, "defect_in_r²SCAN+rVV10": {"supercell_vectors_Å": [[0.0, 9.996, 0.0], [0.104, 0.0, 12.094], [12.967, 0.0, 0.006]], "the_16_nearest_atoms_from_the_guest_by_charge_Å": {"0": [["Se", 1.33, 0.56, -2.11], ["Se", -0.7, 2.21, 1.11], ["Se", 1.58, -1.2, 1.63], ["Se", -2.3, -1.01, 1.17], ["As", -2.15, 0.99, 2.59], ["As", 2.25, 0.86, 2.6], ["Se", -2.94, 0.67, -2.01], ["As", -0.1, -0.63, -3.64], ["Se", 1.69, -3.23, -1.5], ["Se", 3.69, 1.72, 0.81], ["Se", -0.75, -0.22, 4.18], ["As", -4.24, -0.35, -0.25], ["As", 4.28, -0.41, -0.16], ["Se", -2.63, -3.16, -1.53], ["Se", -0.27, -4.21, 1.25], ["Se", -0.5, 3.87, -2.12]], "-1": [["Se", 1.77, -0.87, 1.76], ["Se", -0.46, 2.37, 1.17], ["Se", 1.63, 1.06, -1.86], ["Se", -2.53, -0.65, 1.66], ["As", 0.23, -0.18, -3.34], ["Se", -2.77, 1.09, -1.72], ["Se", 1.85, -2.88, -1.31], ["As", -1.94, 1.43, 2.76], ["As", 2.32, 1.21, 2.7], ["Se", -2.45, -2.81, -1.32], ["As", -4.15, 0.07, 0.02], ["Se", -0.13, -3.92, 1.43], ["Se", -0.57, 0.13, 4.36], ["As", 4.41, 0.01, 0.01], ["Se", 3.83, 2.13, 0.98], ["Se", -0.33, 4.24, -1.97]], "-2": [["Se", 1.96, -0.55, 1.87], ["Se", -0.26, 2.52, 1.3], ["Se", 1.87, 1.44, -1.67], ["As", 0.43, 0.21, -3.09], ["Se", -2.58, -0.32, 1.88], ["Se", 1.95, -2.55, -1.14], ["Se", -2.73, 1.48, -1.53], ["Se", -2.29, -2.49, -1.07], ["As", -1.8, 1.76, 2.91], ["Se", -0.03, -3.61, 1.59], ["As", 2.39, 1.51, 2.84], ["As", -4.12, 0.45, 0.2], ["As", -0.82, -3.32, -2.82], ["As", 4.46, 0.38, 0.19], ["Se", -0.47, 0.42, 4.53], ["Se", -0.37, 2.21, -4.2]]}}}, "notes": {"on all the methods": ["Charges from 0 to −2 were calculated, in a supercell of 60 atoms whose images lie 10.0 Å apart. There, at one mean-value k-point, away from Γ, VASP relaxed 64 defect structures with PBEsol, and then, with r²SCAN+rVV10, the best at each charge that the defect held. A relaxation stops, often at its first step in the second functional, once it is predicted to gain under 4 meV more in the first or 8 meV in the second (16 after its first step), and that gain is counted. One that runs out of steps may have up to 50 meV left. The size correction (after Kumagai and Oba) uses a static permittivity of 7.4 to 14.9 by axis. Of the structures in PBEsol, 28 began from random distortions on the reported site, at charges of 0, −1 and −2, and one of these came to no usable end. Where PBEsol left other forms near the best there, the lowest few were relaxed in r²SCAN+rVV10 too. Last, five in PBEsol began from the best structure of a nearby charge. That stage found no clearly lower state that is counted. Each of two sites of As had its own search through the charges. The numbers here are for the site As2, on which the defect costs least in r²SCAN+rVV10, to within 0.05 eV, at a charge of 0.", "No run was made at a positive charge, since the search stops where PBEsol shows no level of the defect's own for more holes, so such a state isn't ruled out. That near the conduction-band bottom, and at so high a charge, (−1/−2) may not lie in the gap at all, given the error of the correction for the cell's size. No sure result came of the search for a distortion that traps a hole at a charge of −2, so a lower state at a charge of −1 may have been missed.", "The levels on the other site are only for information, and are from r²SCAN+rVV10's energies in the first supercell, counted from HSE06's valence-band top. On As1 it costs 0.23 eV more in mid-gap, and has (0/−1) at 1.40 eV; (−1/−2) at 1.55 eV.", "Only the nearest neighbours are listed, so longer bonds may be left out.", "An element's sites are numbered in the order in which the structure lists them.", "Every value leaves out spin–orbit coupling, which in r²SCAN+rVV10 hardly changes the host's gap.", "The host was relaxed with its symmetry kept. On a coarser k-mesh that both codes took, VASP's gap with the supercell's PAW files differs from our DFT code's in HSE06 by −0.006 eV (−0.3%), and in DD-RSH-CAM by +0.011 eV (+0.5%).", "DD-RSH-CAM's share of exact exchange comes from the electronic permittivity in r²SCAN, and wasn't made self-consistent. Fitted to the screening in the random-phase approximation on r²SCAN's bands, its inverse range is 1.20 Å⁻¹.", "The search can still miss a lower structure. In 91 settled defects of a random sample, twelve further random starting structures at each charge that they held lowered the least energy at some Fermi level by over 0.1 eV in 11, in r²SCAN's first supercell. The median of those falls was 0.4 eV (17% of the gap), and the largest 1.9 eV. Counting unstable charges too, 27 of 424 states fell by over 0.1 eV. This record's values include no such further random structures.", "To scale any error here, 0.1 eV is 5% of this crystal's gap in HSE06. The tests and other runs of ours that the methods' notes cite mostly used earlier builds of the programs."], "on r²SCAN+rVV10": ["Aligned by the mean electrostatic potential, HSE06's valence-band top lies 0.25 eV below r²SCAN+rVV10's, and its conduction-band bottom 0.26 eV above r²SCAN+rVV10's, whose gap is 1.48 eV with the supercell's settings. Unless it is said below, a deep level stays put while those edges move, so its depth changes by that edge's shift.", "With r²SCAN+rVV10, VASP also relaxed the states that are stable or nearly so in a larger supercell, of 120 atoms whose images lie 15.7 Å apart, and corrected them likewise. That changed their energies by −0.04 eV at 0, −0.05 eV at −1 and −0.12 eV at −2. In that cell they and the perfect crystal were last relaxed with four k-points in place of one, which by itself changed their energies by up to 0.07 eV. The results include those changes, while the structures and the relaxation that follows a capture are the first cell's. Any other charge takes the change of the nearest one that was repeated. Counting from the valence-band top, the first cell alone gave (0/−1) at 1.75 eV; (−1/−2) at 1.87 eV.", "At a charge of −2, it has 4 Se at 2.76 to 3.21 Å and 1 As at 3.13 Å, where As had 4 Se at 2.41 to 3.32 Å, and lies 0.5 Å off the site. At a charge of −1, with one unpaired electron and 41% of the atoms' spin on one In, it has 4 Se at 2.64 to 3.09 Å, where As had 3 Se at 2.41 to 2.44 Å. At a charge of 0, it has 4 Se at 2.56 to 2.77 Å, where As had 3 Se at 2.41 to 2.44 Å, and lies 0.4 Å off the site.", "At a charge of −1 the defect can capture a hole from the valence-band top, which frees 1.73 eV. The atoms then move, by 8.3 amu^½ Å in mass-weighted distance, and give 0.47 eV to phonons, so the emission peaks at 1.27 eV. Of that relaxation, 0.03 eV is the correction for the cell's size, mostly for the ions' polarisation beyond it. The motion and its forces are only those within the cell. By the forces that set off that motion, the phonons' mean energy is 13 meV, and so the Huang–Rhys factor is 36. That makes the band 0.18 eV wide at half its height in the cold, and 0.37 eV at 300 K. The two states' parabolas cross 0.86 eV up, which is the classical barrier to capture without light. Any error in HSE06's gap passes into these energies. Stiff modes rule the phonons' mean energy, so the Huang–Rhys factor is a lower bound. In our tests of an earlier version of this method in GaN, emission peaks were 0.15 to 0.9 eV too low, or 4 to 26% of its gap.", "These further numbers aren't settled. At a charge of −1 the search for a trapped hole found one that is bound by 1.61 eV, but its level reached the gap's other edge, where this method can't follow it. The distortion that traps the hole costs 0.16 eV, so that its light would peak at 0.23 eV.", "The level (−1/−2) lies inside r²SCAN's own conduction band, and would leave the gap if it moved with that edge to HSE06's. The charge −1 is stable by only 0.03 eV, which is within this method's error, so it may not be stable at all.", "The chemical potentials rest on energies at 0 K in r²SCAN+rVV10, by our DFT code, of the elements, the host and any competing phases, each relaxed within its symmetry and searched for lower magnetic states in small cells. Those phases were picked from lists of known and predicted crystals by earlier calculations and learned potentials' estimates, so one may have been missed. Unmeasured cells that seem to be only the host with a little of the guest weren't counted.", "The formation energy depends only on the difference between the two chemical potentials, and other pairs may give the same.", "The potentials depend on a compound of which our lists have no measured structure. If it isn't really so stable, the defect would usually cost less."], "on HSE06": ["Our DFT code then relaxed the perfect cell and three of the defect's structures in HSE06, on the same lattice but without dispersion forces. The perfect cell's atoms moved by up to 0.03 Å, which gained 0.11 eV, and the defect's structures were given the same moves beforehand. The valence-band top and the gap of 2.04 eV are HSE06's by our DFT code for the crystal's own cell, whose atoms were relaxed likewise, but on a k-mesh and with its symmetry kept. That widened the gap by 0.04 eV.", "At each structure's end our DFT code searched for a lower electronic state, with the net spin free. The atoms were held in that search, so it can miss a state that is lower only once they have moved. For the states that count it found none more than 0.03 eV lower.", "With r²SCAN+rVV10, VASP also relaxed the states that are stable or nearly so in a larger supercell, of 120 atoms whose images lie 15.7 Å apart, and corrected them likewise. That changed their energies by −0.04 eV at 0, −0.05 eV at −1 and −0.12 eV at −2. In that cell they and the perfect crystal were last relaxed with four k-points in place of one, which by itself changed their energies by up to 0.07 eV. HSE06 wasn't run in that cell, and its energies at those charges are given the same changes. Any other charge takes the change of the nearest one that was repeated.", "As the Fermi level rises through the gap, the defect's charge goes from 0 to −1, then −2. (0/−1) lies 1.91 eV above the valence-band top and 0.13 eV below the conduction-band bottom. (−1/−2) lies 1.93 eV above the valence-band top and 0.11 eV below the conduction-band bottom. No positive state was found to be stable in the gap.", "Counting from the valence-band top, the study from r²SCAN+rVV10's energies, in HSE06's gap of 2.00 eV on r²SCAN's structure, has (0/−1) at 1.73 eV; (−1/−2) at 1.80 eV.", "At a charge of −2, it has 5 Se at 2.78 to 3.39 Å and 1 As at 3.17 Å, where As had 4 Se at 2.40 to 3.30 Å and 1 As at 3.35 Å, and lies 0.5 Å off the site. At a charge of −1, with one unpaired electron and 39% of the atoms' spin on one In, it has 4 Se at 2.65 to 3.11 Å, where As had 4 Se at 2.40 to 3.30 Å. At a charge of 0, it has 4 Se at 2.55 to 2.77 Å, where As had 3 Se at 2.40 to 2.43 Å, and lies 0.4 Å off the site.", "The defect's own relaxation in HSE06 gained 0.02 eV at 0, 0.02 eV at −1 and 0.03 eV at −2.", "The charge −1 is stable by only 0.01 eV, which is within this method's error, so it may not be stable at all."], "on DD-RSH-CAM": ["Our DFT code then relaxed the perfect cell and three of the defect's structures in DD-RSH-CAM, on the same lattice but without dispersion forces. The perfect cell's atoms moved by up to 0.03 Å, which gained 0.12 eV, and the defect's structures were given the same moves beforehand. The valence-band top and the gap of 2.16 eV are DD-RSH-CAM's by our DFT code for the crystal's own cell, whose atoms were relaxed likewise, but on a k-mesh and with its symmetry kept. That widened the gap by 0.04 eV. DD-RSH-CAM's share of exact exchange falls from 100% at short range to 11% at long range, which is the inverse of the crystal's electronic permittivity, and is half way between at 0.4 Å.", "At each structure's end our DFT code searched for a lower electronic state, with the net spin free. The atoms were held in that search, so it can miss a state that is lower only once they have moved. For the states that count it found none more than 0.03 eV lower.", "With r²SCAN+rVV10, VASP also relaxed the states that are stable or nearly so in a larger supercell, of 120 atoms whose images lie 15.7 Å apart, and corrected them likewise. That changed their energies by −0.04 eV at 0, −0.05 eV at −1 and −0.12 eV at −2. In that cell they and the perfect crystal were last relaxed with four k-points in place of one, which by itself changed their energies by up to 0.07 eV. DD-RSH-CAM wasn't run in that cell, and its energies at those charges are given the same changes. Any other charge takes the change of the nearest one that was repeated.", "As the Fermi level rises through the gap, the defect's charge goes from 0 to −1, then −2. (0/−1) lies 1.97 eV above the valence-band top and 0.19 eV below the conduction-band bottom. (−1/−2) lies 1.99 eV above the valence-band top and 0.17 eV below the conduction-band bottom. No positive state was found to be stable in the gap.", "Counting from the valence-band top, the study from r²SCAN+rVV10's energies, in HSE06's gap of 2.0 eV, has (0/−1) at 1.73 eV; (−1/−2) at 1.80 eV. That puts (0/−1) 0.26 eV and (−1/−2) 0.20 eV below HSE06's conduction-band bottom.", "At a charge of −2, it has 5 Se at 2.79 to 3.39 Å and 1 As at 3.17 Å, where As had 4 Se at 2.39 to 3.30 Å and 1 As at 3.35 Å, and lies 0.5 Å off the site. At a charge of −1, with one unpaired electron and 38% of the atoms' spin on one In, it has 4 Se at 2.65 to 3.11 Å, where As had 4 Se at 2.39 to 3.30 Å. At a charge of 0, it has 4 Se at 2.56 to 2.77 Å, where As had 3 Se at 2.39 to 2.43 Å, and lies 0.4 Å off the site.", "The defect's own relaxation in DD-RSH-CAM gained 0.02 eV at 0, 0.02 eV at −1 and 0.02 eV at −2.", "At a charge of −1 the defect can capture a hole from the valence-band top, which frees 1.97 eV. The atoms then move, by 8.5 amu^½ Å in mass-weighted distance, and give 0.57 eV to phonons, so the emission peaks at 1.39 eV. Of that relaxation, 0.04 eV is the correction for the cell's size, mostly for the ions' polarisation beyond it. The motion and its forces are only those within the cell. By the forces that set off that motion, the phonons' mean energy is 13 meV, and so the Huang–Rhys factor is 45. That makes the band 0.20 eV wide at half its height in the cold, and 0.41 eV at 300 K. The two states' parabolas cross 0.85 eV up, which is the classical barrier to capture without light. Any error in DD-RSH-CAM's gap passes into these energies. Stiff modes rule the phonons' mean energy, so the Huang–Rhys factor is a lower bound. This hybrid's light, as it's calculated here, wasn't checked against measurement.", "The charge −1 is stable by only 0.01 eV, which is within this method's error, so it may not be stable at all."]}, "run_times": ["HSE06 single point, with a search for lower states, in our DFT code (60 atoms): 222 s on 8 vCPUs (AMD EPYC).", "HSE06 relaxation, with a search for lower states, in our DFT code (60 atoms): 16 s on one H200.", "HSE06 band edges of the host in our DFT code (20 atoms): 18 s on 16 vCPUs (AMD EPYC).", "HSE06 relaxation of the host's own cell in our DFT code (20 atoms): 133 s on 8 vCPUs (Intel Xeon).", "HSE06 band edges of the host in our DFT code (20 atoms): 52 s on 8 vCPUs (AMD EPYC).", "HSE06 relaxation, with a search for lower states, in our DFT code, 3 runs (60 atoms): 330 to 1,049 s each on 8 vCPUs (AMD EPYC, Intel Xeon).", "DD-RSH-CAM single point, with a search for lower states, in our DFT code, 2 runs (60 atoms): 155 to 384 s each on 8 vCPUs (AMD EPYC).", "DD-RSH-CAM relaxation, with a search for lower states, in our DFT code, 4 runs (60 atoms): 313 to 813 s each on 8 vCPUs (AMD EPYC, Intel Xeon).", "DD-RSH-CAM band edges of the host in our DFT code (20 atoms): 24 s on 16 vCPUs (AMD EPYC).", "DD-RSH-CAM relaxation of the host's own cell in our DFT code (20 atoms): 84 s on 8 vCPUs (AMD EPYC).", "DD-RSH-CAM band edges of the host in our DFT code (20 atoms): 127 s on 8 vCPUs (Intel Xeon).", "HSE06 single point of a reference in our DFT code, 2 runs (1 to 2 atoms): 15 to 28 s each on 8 vCPUs (AMD EPYC).", "r²SCAN+rVV10 single point, with a search for lower states, in our DFT code, 4 runs (60 atoms): 83 to 191 s each on 8 vCPUs (AMD EPYC, Intel Xeon).", "r²SCAN+rVV10 single point of a reference in our DFT code, 2 runs (1 to 2 atoms): 3 to 7 s each on 8 vCPUs (AMD EPYC, Intel Xeon).", "G₀W₀ of the host in our DFT code (20 atoms): 68 s on 16 vCPUs (Intel Xeon).", "G₀W₀ of a doped supercell in our DFT code (60 atoms): 99 s on 16 vCPUs (Intel Xeon)."]}